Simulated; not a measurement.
{"formula": "Fe2B2O5", "space_group": "P-1", "property": "relaxed structure and ground state", "method": {"name": "r²SCAN+D3", "program": "dft", "in_general": "The crystal is relaxed with density functional theory in a plane-wave PAW code, using r²SCAN+D3, with spin. That is r²SCAN, a meta-GGA functional, with the D3(BJ) correction for dispersion forces. DFT starts from a learned potential's guess (PET-MAD or PET-OMat) where that lies near the starting structure, and from the starting structure too where the guess goes far. A few collinear magnetic orders are tried wherever a moment survives, and the relaxation keeps the starting symmetry unless such an order lowers it. All this is at 0 K, for perfectly ordered crystals, without zero-point energy, spin–orbit coupling or a Hubbard U. D3 adds an attraction between pairs of atoms, whose strength goes by their elements and their numbers of neighbours. It is used with Becke–Johnson damping and without its three-body term. D4 has one, but its pair terms differ too, since they depend on charges and have other fitted numbers. In the binding between layers, chains or molecules, that difference outweighed the triples in about half of 38 crystals that we compared. For some elements the pairs' strength can change abruptly with the number of neighbours, which put steps of up to 75 meV per atom in the energies of their measured crystals as we scaled the cells. Such steps turned up with Cr, Mn, Fe, Co, Ni, Ge, Mo, Tc, Ru, Pd, In, Sn, W, Re, Tl and Pb, though seldom with some of them."}, "notes": ["The dispersion term of r²SCAN+D3 can change abruptly with an atom's number of neighbours. As we scaled measured crystals' cells, this put steps of up to 43 meV per atom in the energies of some with Fe. We didn't check this crystal or its elements' references for such a step. One could make its cell and energy wrong."], "caution": "Some of these results are doubtful; see the notes after them.", "structure": {"cell": {"a": 3.222, "b": 6.122, "c": 9.291, "alpha": 104.14, "beta": 90.08, "gamma": 91.72}, "sites": [["Fe", "2i", 0.2383, 0.3616, 0.0997], ["Fe", "2i", 0.2654, 0.7919, 0.6383], ["B", "2i", 0.304, 0.3212, 0.6454], ["B", "2i", 0.335, 0.8744, 0.1684], ["O", "2i", 0.2129, 0.0866, 0.1778], ["O", "2i", 0.2294, 0.2735, 0.4984], ["O", "2i", 0.26, 0.5274, 0.7396], ["O", "2i", 0.2571, 0.6888, 0.0566], ["O", "2i", 0.4405, 0.1418, 0.703]], "relaxed_in": "r²SCAN+D3", "starting_structure": "a calculated one from the Materials Project", "before_relaxation": {"space_group": "P-1", "cell": {"a": 3.212, "b": 6.18, "c": 9.302, "alpha": 104.31, "beta": 90.26, "gamma": 91.57}, "sites": [["Fe", "2i", 0.241, 0.363, 0.1009], ["Fe", "2i", 0.2489, 0.7955, 0.6412], ["B", "2i", 0.3022, 0.3229, 0.6447], ["B", "2i", 0.3427, 0.8731, 0.1682], ["O", "2i", 0.2337, 0.0867, 0.178], ["O", "2i", 0.2376, 0.2768, 0.4969], ["O", "2i", 0.2536, 0.527, 0.7396], ["O", "2i", 0.2562, 0.6892, 0.0566], ["O", "2i", 0.4327, 0.1441, 0.703]]}}, "values": {"volume_Å3_per_atom": 9.87, "density_g_per_cm3": 3.99, "formation_energy_eV_per_atom": -2.019, "band_gap_eV": 0.74, "least_direct_gap_eV": 0.74, "magnetic_order": "antiferromagnetic", "net_spin_moment_μB_per_formula_unit": 0.0, "largest_atomic_spin_moment_μB": 3.38}, "notes_on_the_results": {"notes": ["Relaxed Fe₂B₂O₅: space group P-1, 18 atoms in the primitive cell, 9.87 Å³ per atom, 3.99 g/cm³", "Neighbours: Fe1 and Fe2 have 6 O at 1.99 to 2.37 Å [FeO₆ octahedron, uneven bonds, angles 61 to 113°]. B1 and B2 have 3 O at 1.34 to 1.42 Å. O1 has 1 B at 1.35 Å and 3 Fe (1 at 1.99, 1 at 2.30 and 1 at 2.37 Å). O2 has 1 B at 1.34 Å and 2 Fe at 2.01 and 2.05 Å. O3 and O4 have 1 B at 1.36 Å and 3 Fe at 2.06 to 2.20 Å. O5 has 2 B at 1.41 and 1.42 Å (135° apart) and 1 Fe at 2.14 Å. The shortest Fe–Fe distance is 3.22 Å.", "Formation energy: −2.019 eV per atom, from ferromagnetic bcc Fe (space group Im-3m), α-rhombohedral B (space group R-3m) and O₂ molecules.", "D3's coefficients for Fe aren't steady in this crystal. As its lengths go from 85% to 102%, their change moves D3's energy by 32 meV per atom, by the program s-dftd3. In our tests of HSE06+D3, crystals in which it moved by over 8 meV per atom typically came out 2% larger in volume than in r²SCAN+rVV10, and others 3% smaller. So this cell and its energy may be false.", "Magnetism: antiferromagnetic, with no net moment. Spins are parallel out to 3.24 Å, and opposed in all of the Fe2–Fe2 pairs at 4.18 Å and in none at 4.29 Å. The spins form alternating (011) layers, 4.5 Å apart. The moments within atomic spheres, whose radii are about 0.4 of each atom's shortest bond and so grow with it, are Fe1 ±3.38, Fe2 ±3.36, O1 ±0.08, O2 ±0.06, O3 ±0.08, O4 ±0.08 μB.", "This is the lowest state found from 35 collinear starts. On the structure relaxed from parallel spins, rougher runs with fewer k-points give the states these energies in meV per Fe, by the share of pairs that are opposed: this order (none of Fe1–Fe1 at 3.22 Å, all of Fe2–Fe2 at 4.18 Å and none at 4.29 Å), −6.9; none of Fe1–Fe1 at 3.22 Å, none of Fe2–Fe2 at 4.18 Å and all at 4.29 Å, −4.0; none of Fe1–Fe1 at 3.22 Å, all of Fe2–Fe2 at 4.18 Å and all at 4.29 Å, −3.6; parallel, 0; all of Fe1–Fe1 at 3.22 Å, half of Fe2–Fe2 at 4.18 Å and all at 4.29 Å, +9.3. With the full k-points, and relaxed only where that promised a gain, this state lies 6.9 meV per Fe below parallel spins. Relaxing this order promised next to no gain, so its structure is the one to which the parallel start relaxed. The list leaves out further states, from −2.9 up.", "Band gap (r²SCAN+D3): 0.74 eV, direct. That is in the zone of the magnetic cell, which is twice as large as the crystal's primitive cell and folds its bands."], "on_the_method": {"caveats": ["D3's coefficients for Fe aren't steady in this crystal. As its lengths go from 85% to 102%, their change moves D3's energy by 32 meV per atom, by the program s-dftd3. In our tests of HSE06+D3, crystals in which it moved by over 8 meV per atom typically came out 2% larger in volume than in r²SCAN+rVV10, and others 3% smaller. So this cell and its energy may be false.", "D3's coefficients change steeply with this crystal's size, which may have given it a false cell, energy, modulus or magnetic order."]}}, "run_times": {"this_calculation": ["The learned potential PET-OMat, first guess at the structure, which DFT may not use (18 atoms): 10 s on 4 vCPUs (AMD EPYC).", "r²SCAN+D3 single point, 43 runs (spin-polarised): from 7 s (18 atoms, 80 k-points, light settings) to 24 s (18 atoms, 240 k-points) on 16 vCPUs, summing to 9.1 min.", "r²SCAN+D3 single point (18 atoms, 80 k-points, light settings): 9 s on 4 vCPUs (AMD EPYC).", "r²SCAN+D3 relaxation (18 atoms, 108 k-points, spin-polarised, 10 steps): 45 s on 16 vCPUs (Intel Xeon).", "r²SCAN+D3 single point with band energies, 2 runs (36 atoms, 120 k-points, spin-polarised): 38 s (bands at 53 k-points) and 3.3 min (bands at 227 k-points) on 16 vCPUs.", "s-dftd3, D3 dispersion energies at several volumes (18 atoms): 1 s on 4 vCPUs (Intel Xeon).", "Together these used 3.7 vCPU-hours."]}}